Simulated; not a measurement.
{"formula": "In2CrF6", "space_group": "C2/m", "property": "electric field gradients and quadrupole couplings", "method": {"name": "r²SCAN+U+rVV10 (U = 1 eV on Cr)", "program": "dft", "known_error": "These runs use the DFT code's usual PAW data, as the ground state did."}, "notes": ["The gradients are for atoms at rest. Vzz is the tensor's principal value of largest size. A coupling is the size of eQVzz/h, for the isotope's tabulated quadrupole moment Q (Stone, IAEA, INDC(NDS)-0833, 2021). A site's number counts its element's sites in the structure's order.", "Spin–orbit coupling is left out, which can move the gradients at and beside In. In our tests it moved some heavy elements' by next to nothing, and Bi's in Bi₂Se₃ by over half.", "The gradients are those of the magnetic state, whose order, uneven filling of the orbitals or slight distortion can give a site a gradient or an asymmetry that the structure's symmetry forbids. Where it makes a site's atoms differ, the largest is given. An NQR line leaves out the hyperfine field of that order, which would split it.", "The remaining notes are on the crystal's structure and ground state.", "r²SCAN+U+rVV10 can choose the wrong magnetic order, or give one to a crystal that really has none."], "caution": "Some of these results are doubtful; see the notes after them.", "structure": {"cell": {"a": 9.13, "b": 5.15, "c": 5.487, "beta": 90.73}, "sites": [["In", "4i", 0.3069, 0, 0.6107], ["Cr", "2a", 0, 0, 0], ["F", "4i", 0.208, 0, 0.9647], ["F", "8j", 0.0166, 0.255, 0.2501]], "relaxed_in": "r²SCAN+U+rVV10 (U = 1 eV on Cr)", "starting_structure": "a calculated one from the Alexandria database"}, "values": {"sites": {"In": {"Vzz_1e21_V_per_m2": -10.8, "asymmetry": 0.99, "isotope": "115In", "quadrupole_coupling_size_MHz": 201, "highest_NQR_line_MHz": 30.7}, "Cr": {"Vzz_1e21_V_per_m2": 0.47, "asymmetry": 0.63, "isotope": "53Cr", "quadrupole_coupling_size_MHz": 1.71, "highest_NQR_line_MHz": 0.907}, "F1": {"Vzz_1e21_V_per_m2": 9.01, "asymmetry": 0.76}, "F2": {"Vzz_1e21_V_per_m2": 10.0, "asymmetry": 0.63}}}, "ground_state": {"method": "r²SCAN+U+rVV10", "program": "dft", "energy_above_hull_meV_per_atom": 49, "magnetic_order": "antiferromagnetic", "kind_of_order_is_decided_in_this_method": false}, "notes_on_the_results": {"notes": ["By Löwdin's projections in the DFT code, In's p orbital along the axis of Vzz holds 0.41 electrons, and the two across it 0.34 each on average. These counts move charge from anions to cations, so they compare only between sites with like neighbours, and to about 0.03 electron. In our tests an imbalance of under 0.2 electron followed the gradient poorly.", "At Cr, F1 and F2, a coarser mesh of k-points may change the gradient by up to a quarter, or by 0.04 × 10²¹ V/m² where it is small.", "Where the asymmetry is near 1, Vzz's sign and axis say little.", "The remaining notes are on the crystal's structure and ground state.", "The electrons with a U may settle in several states, and this is the lowest that a search found in this cell.", "The crystal comes out as a metal with its U, which suits insulators: a U favours moments, and an order of charges or orbitals that would open a gap can be missed."]}, "run_times": {"this_property": ["r²SCAN+U+rVV10 single point with electric field gradients (18 atoms, 720 k-points, spin-polarised): 2.9 min on 16 vCPUs (Intel Xeon).", "r²SCAN+U+rVV10 single point with electric field gradients on a coarser k-mesh as a check (18 atoms, 336 k-points, spin-polarised): 2.1 min on 16 vCPUs (Intel Xeon).", "r²SCAN+U+rVV10 single point (18 atoms, 360 k-points, spin-polarised): 2.4 min on 16 vCPUs (AMD EPYC).", "Together these used 2.0 vCPU-hours."]}}